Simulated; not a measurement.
{"formula": "CeNi", "space_group": "Cmcm", "property": "magnetic ordering temperature, exchange couplings and magnons", "method": {"name": "r²SCAN linear response, with a classical Monte Carlo", "program": "The DFT code and UppASD 6.0.2"}, "notes": ["The spins are turned slightly, with all the electrons free to relax, and the energy is mapped on E = −Σ J e·e over pairs of unit vectors, so a positive J favours parallel spins.", "The response is on a k-mesh of 1,152 points, with 52 empty bands and a smearing of 0.1 eV.", "The Curie–Weiss temperature is much rougher than an ordering temperature, and can have the wrong sign where couplings compete.", "The remaining notes are on the crystal's structure and ground state.", "A real form can lie above another if it is made at high pressure or temperature. DFT can also misrank two forms, as r²SCAN puts rutile above anatase, and hcp Co above bcc.", "r²SCAN leaves the 4f electron of trivalent Ce at the Fermi level, which can make an insulator a metal. A partly filled 4f shell has several states in r²SCAN, and a calculation can end in one that is up to 0.1 eV per atom above the lowest.", "r²SCAN can give a metal moments that are too large, or that the real one lacks, and can choose the wrong order."], "caution": "Some of these results are doubtful; see the notes after them.", "values": {"curie_temperature_K": null}, "structure": {"cell": {"a": 3.581, "b": 11.029, "c": 4.151}, "sites": [["Ce", "4c", 0, 0.1361, 0.25], ["Ni", "4c", 0, 0.4233, 0.25]], "relaxed_in": "r²SCAN", "starting_structure": "a calculated one from the Materials Project"}, "measured": ["Measurements find no magnetic order (quoted by Mizushima et al., Journal of the Physical Society of Japan, 1996)."], "ground_state": {"method": "r²SCAN", "program": "dft", "energy_above_hull_meV_per_atom": 123, "magnetic_order": "ferromagnetic"}, "notes_on_the_results": {"notes": ["Because of the f moments of Ce, none of the figures below is given as a value.", "In this calculation it is a metal. Its spins are Ce 0.89 μB, with what they induce around them. Spin–orbit coupling is left out, and the functional describes the f moments of Ce badly, so what follows may be far from the truth.", "The chief couplings in meV, each with the first atom's number of such neighbours: Ce–Ce +7.08 (2 at 3.58 Å), +1.44 (2 at 3.65 Å), +4.77 (4 at 3.72 Å), +1.70 (2 at 4.15 Å), +0.57 (4 at 5.11 Å), −0.65 (4 at 6.28 Å). They are chosen by strength, number and nearness, and the strongest left out is Ce–Ce +0.65 (2 at 6.91 Å).", "All of one atom's couplings add up to: Ce +37.7 meV. The model fades them out between 7 and 14 Å, and each sum is of the faded ones, though the chief couplings are given whole.", "In the model this order is stable against every small turn, so no spiral, canting or other order lies lower.", "In a classical Monte Carlo (UppASD) it orders at 101 K, against 146 K in mean field. Moments this small change their size as they turn, which the model leaves out, so the temperatures may be wrong by a factor of two or more. The Curie–Weiss temperature is +146 K.", "Magnons, by UppASD's linear spin-wave theory without anisotropy: their band is 129 meV wide, and the stiffness D of ħω = Dq² is 152 meV Å², the geometric mean of three principal values that run from 99 to 200. That is an exchange stiffness A of 1.3 pJ/m. The higher magnons would be broadened by the electrons' spin flips.", "The remaining notes are on the crystal's structure and ground state.", "The crystal lies 123 meV per atom above another structure of this formula, one from Alexandria in space group Fd-3m."]}, "run_times": {"this_property": ["r²SCAN single point (4 atoms, 200 k-points, spin-polarised, light settings): 19 s on 4 vCPUs (AMD EPYC).", "r²SCAN single point with exchange couplings (4 atoms, 1,152 k-points, spin-polarised): 9.1 min on 16 vCPUs (AMD EPYC).", "UppASD, classical Heisenberg Monte Carlo temperature scan with the model's ground state and spin waves (2 spins and 286 couplings per cell, supercells of some thousands of spins): 35 s on 16 vCPUs (AMD EPYC).", "Together these used 2.6 vCPU-hours."]}}